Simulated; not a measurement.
{"formula": "Y3Ir2Si4", "space_group": "C2/m", "property": "optical response and colour of a metal", "method": {"name": "r²SCAN", "program": "dft", "known_error": "In our tests on 21 metals, its reflectance near 633 nm missed the measured one by 4 percentage points in the median, but by 19 to 28 in copper, TiN and AuAl₂, and in an earlier test by 38 in VN."}, "notes": ["The spectrum is that of independent particles, without local fields or spin–orbit coupling. The free electrons' damping isn't calculated, but taken as 0.1 eV. The transitions between bands are smeared by 0.1 eV, and their lifetimes, which would smooth peaks and dips, are left out.", "A reflectance is a flat surface's at normal incidence, and the colour is that of its mirror reflection in daylight. They and ε are means over polarisations. The film is free-standing and has that mean ε, and the sunlight is AM1.5G. The sphere is far smaller than the wavelength, and a value for a range is a mean over photon energy.", "The lowest plasmon is taken as the first energy at which ε₁ rises through zero with an ε₂ under 2, or under 5 if that zero is sharp. The strongest peak of energy loss can lie far higher. Over 8 eV ε₁ often grazes zero, so the plasmon can be many eV wide, and another zero could have counted. Its energy hasn't been tested against measurement."], "structure": {"cell": {"a": 10.735, "b": 4.141, "c": 7.978, "beta": 108.34}, "sites": [["Y", "2a", 0, 0, 0], ["Y", "4i", 0.3843, 0, 0.3016], ["Ir", "4i", 0.3103, 0, 0.6387], ["Si", "4i", 0.0977, 0, 0.4055], ["Si", "4i", 0.2798, 0, 0.9244]], "relaxed_in": "r²SCAN", "starting_structure": "a calculated one from the Alexandria database"}, "values": {"unscreened_plasma_energy_of_free_electrons_eV": 2.83, "least_unscreened_plasma_energy_over_polarisations_eV": 2.21, "polarisation_of_plasmon_and_onset": "in the direction in which the crystal conducts best", "lowest_plasmon_eV": 17.25, "interband_onset_eV": null, "reflectance_percent": {"450 nm": 42, "550 nm": 44, "633 nm": 47, "650 nm": 47}, "permittivity_at_633_nm": {"ε1": 3.5, "ε2": 16}, "interband_ε2": {"0.5 eV": 62, "0.75 eV": 30, "1 eV": 26, "1.25 eV": 25, "1.5 eV": 20, "2 eV": 16, "3 eV": 14, "5 eV": 8.9}, "colour_CIELAB": {"L*": 73, "a*": 1, "b*": 2, "C*": 3}, "sunlight_absorbed_by_an_opaque_piece_percent": 49, "daylight_through_a_10_nm_film_percent": 30, "width_of_hyperbolic_range_eV": 0.0, "absorption_of_a_small_sphere_in_water_um2_per_um3": {"400 to 700 nm": 14, "700 to 1350 nm": 6.1}, "mean_interband_ε2_from_800_to_2500_nm": 29}, "ground_state": {"method": "r²SCAN", "program": "dft", "energy_above_hull_meV_per_atom": 39, "magnetic_order": "none"}, "notes_on_the_results": {"notes": ["The free electrons' plasma energy is 2.83 eV (3.2 along b, 3.0 at 19° from a and 2.2 at 37° from c). The plasmon is given for light polarised in the direction in which the crystal conducts best. That polarisation's ε₁ first rises through zero at 0.99 eV, but with an ε₂ of 26 that is too damped to count as a plasmon. The lowest zero that is sharp, or has little loss, is the plasmon at 17.25 eV.", "For light polarised in the direction in which the crystal conducts best, the ε₂ of the transitions between bands is already over 1 at 0.3 eV, the lowest energy that is looked at, so no onset is given. A clear window, in which it stays under 1 just above the plasmon, is looked for only where the plasmon lies under 5 eV.", "At 633 nm, by axis, ε is 2.2 + 19i along b, 2.3 + 11i nearly perpendicular to the bc plane and 6.0 + 20i at 8° from c. Depending on the polarisation, the reflectance runs from 39 to 51%, a contrast of 11 points by the unrounded values.", "The absorption of a small sphere of it in water has no strong, clear peak between 0.5 and 5 eV, but rises to 50 μm² per μm³ by 5 eV. The sphere's plasmon needs ε₁ near −3.5 and a small ε₂.", "From 5.61 eV to 6.76 eV, ε₁ is negative for one polarisation and positive for another, and that is the widest of several such stretches. But to count as hyperbolic it has to be larger in size than ε₂ in both, and no such range is 0.05 eV wide. Within that stretch it comes nearest at 6.16 eV, where ε is −1.4 + 7.6i at 21° from c and 0.84 + 7.5i at 39° from a."]}, "run_times": {"this_property": ["r²SCAN single point with independent-particle optics (9 atoms, 392 k-points, 196-point k-mesh for the optics, 118 bands, k·p interpolation between the k-points): 83 s on 4 vCPUs (AMD EPYC)."]}}